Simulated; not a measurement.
{"formula": "TlFe3Te3", "space_group": "P2_1/m", "property": "electric field gradients and quadrupole couplings", "method": {"name": "r²SCAN", "program": "dft", "known_error": "In our tests on 74 crystals, none a known magnet or with a U, 83 quadrupole couplings lay typically 10% from the measured ones, but small ones can be far off, and in four salts with nearly degenerate d orbitals Fe's Mössbauer splittings were mostly 1.6 to 3 times too large."}, "notes": ["Spin–orbit coupling is left out, which can move the gradients at and beside Tl and Te. In our tests it moved some heavy elements' by next to nothing, and Bi's in Bi₂Se₃ by over half.", "The gradients are those of the magnetic state, whose order, uneven filling of the orbitals or slight distortion can give a site a gradient or an asymmetry that the structure's symmetry forbids.", "The remaining notes are on the crystal's structure and ground state.", "r²SCAN can give a metal moments that are too large, or that the real one lacks, and can choose the wrong order.", "r²SCAN puts the magnetic metals Cr, Fe and Co too low in energy beside many of their compounds, so this crystal's energy above the hull may be too high."], "caution": "Some of these results are doubtful; see the notes after them.", "values": {"sites": null}, "structure": {"cell": {"a": 9.522, "b": 4.287, "c": 9.547, "beta": 119.01}, "sites": [["Tl", "2e", 0.1663, 0.25, 0.3251], ["Fe", "2e", 0.3878, 0.25, 0.0166], ["Fe", "2e", 0.4639, 0.25, 0.8071], ["Fe", "2e", 0.6801, 0.25, 0.1701], ["Te", "2e", 0.1393, 0.25, 0.6809], ["Te", "2e", 0.5503, 0.25, 0.3683], ["Te", "2e", 0.7861, 0.25, 0.9568]], "relaxed_in": "r²SCAN", "starting_structure": "a measured one from the Crystallography Open Database"}, "ground_state": {"method": "r²SCAN", "program": "dft", "energy_above_hull_meV_per_atom": 46, "magnetic_order": "ferromagnetic"}, "notes_on_the_results": {"notes": ["The gradients are for atoms at rest. Vzz is the tensor's principal value of largest size, in 10²¹ V/m², and η its asymmetry. A site's number counts its element's sites in the structure's order. None is given as a value, since a gradient at Fe didn't settle.", "The gradient at Fe1 didn't settle, since its Vzz of about +1.08 changes by 0.32 on a coarser mesh of k-points.", "At Fe2, Vzz = +5.40 at 79° to its shortest bond (to Fe) and η = 0.96.", "At Fe3, Vzz = ±5.47 and η = 0.97.", "By Löwdin's projections, Fe2's d orbitals hold 6.70 electrons, and dxy + dx²−y² − (dxz + dyz)/2 − dz² is +0.20, with z along the axis of Vzz; Fe3's d orbitals hold 6.71 electrons, and dxy + dx²−y² − (dxz + dyz)/2 − dz² is +0.20, with z along the axis of Vzz. These counts move charge from anions to cations, so they compare only between sites with like neighbours, and to about 0.03 electron. A positive imbalance makes Vzz more positive, but uneven p orbitals, which aren't counted, often outweigh it.", "Vzz at other sites: Tl +5.00, Te1 +24.5, Te2 +24.8 (with η = 0.84, so of unsure sign), Te3 +18.0.", "At another element's site that isn't called unsure, a coarser mesh of k-points may change the gradient by up to a quarter, or by 0.04 × 10²¹ V/m² where it is small.", "The remaining notes are on the crystal's structure and ground state.", "Its volume ends 7% larger than in the measured structure from which it began, which is beyond the usual error.", "The crystal's relaxation began in space group P6_3/m with 14 atoms in the primitive cell, and didn't keep that symmetry."]}, "run_times": {"this_property": ["r²SCAN single point with electric field gradients, 2 runs (28 atoms, spin-polarised): 4.8 min (100 k-points) and 12 min (175 k-points) on 16 vCPUs (AMD EPYC).", "r²SCAN single point (28 atoms, 150 k-points, spin-polarised): 12 min on 16 vCPUs (AMD EPYC).", "Together these used 7.7 vCPU-hours."]}}